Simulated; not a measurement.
{"formula": "Li3AlMo2O6(AsO4)2", "space_group": "P-1", "property": "elastic stiffness", "method": {"name": "r²SCAN, from the stresses under strains of about 1% with the atoms relaxed, at 0 K", "program": "dft", "known_error": "In our tests of r²SCAN on semiconductors and insulators without moments, the bulk modulus was typically 6% from the measured one (167 crystals), and the shear modulus 4%, mostly too high (57)."}, "notes": ["The constants are the independent ones, in Voigt's notation, with x along a and y in the plane of a and b.", "The first three moduli are a polycrystal's, as Hill's means of Reuss's and Voigt's bounds, and they give the sound speeds and the Debye temperature. The hydrostatic bulk modulus is a single crystal's, in the limit of zero pressure. The minimum conductivity is Cahill's estimate of what vibrations alone would carry in the same solid fully disordered, at high temperature, and isn't the crystal's.", "An elastically stable crystal can still have unstable vibrations.", "The remaining notes are on the crystal's structure and ground state.", "In a wide-gap oxide of Ti, V, Nb, Ta, Mo or W, the gap in r²SCAN is typically 0 to 15% below the measured edge of absorption, by our tests."], "structure": {"cell": {"a": 5.182, "b": 5.42, "c": 9.443, "alpha": 96.63, "beta": 101.77, "gamma": 106.2}, "sites": [["Li", "1a", 0, 0, 0], ["Li", "2i", 0.1856, 0.8851, 0.319], ["Al", "1h", 0.5, 0.5, 0.5], ["Mo", "2i", 0.4973, 0.3372, 0.8536], ["As", "2i", 0.1531, 0.7269, 0.677], ["O", "2i", 0.128, 0.3043, 0.4579], ["O", "2i", 0.133, 0.4779, 0.7684], ["O", "2i", 0.1596, 0.0033, 0.7911], ["O", "2i", 0.2788, 0.8337, 0.0927], ["O", "2i", 0.3241, 0.337, 0.038], ["O", "2i", 0.4349, 0.7922, 0.6068], ["O", "2i", 0.4449, 0.638, 0.3245]], "relaxed_in": "r²SCAN", "starting_structure": "a measured one from the Crystallography Open Database"}, "values": {"bulk_modulus_GPa": 86.1, "shear_modulus_GPa": 48.4, "young_modulus_GPa": 122, "poisson_ratio": 0.26, "elastically_stable": true, "elastic_constants_GPa": {"C11": 164, "C12": 50.3, "C13": 46.3, "C22": 173, "C23": 62.0, "C33": 178, "C44": 55.1, "C55": 42.2, "C66": 36.1, "C14": 14.2, "C15": 6.3, "C16": -18.4, "C24": 14.6, "C25": -0.3, "C26": -18.7, "C34": 18.0, "C35": 7.5, "C36": -11.3, "C45": 0.9, "C46": -0.4, "C56": 2.1}, "density_g_per_cm3": 4.16, "hydrostatic_bulk_modulus_GPa": 79.8, "bulk_modulus_bounds_GPa": [79.8, 92.5], "shear_modulus_bounds_GPa": [46.3, 50.4], "universal_anisotropy_index": 0.61, "bulk_over_shear_modulus": 1.78, "young_moduli_along_x_y_z_GPa": [138, 139, 147], "linear_compressibilities_along_x_y_z_per_TPa": [4.82, 3.93, 3.78], "longitudinal_sound_speed_km_per_s": 6.02, "transverse_sound_speed_km_per_s": 3.41, "mean_sound_speed_km_per_s": 3.79, "debye_temperature_K": 506, "minimum_lattice_thermal_conductivity_W_per_m_K": 1.4}, "ground_state": {"method": "r²SCAN", "program": "dft", "energy_above_hull_meV_per_atom": 2, "magnetic_order": "none"}, "run_times": {"this_property": ["r²SCAN relaxation in a fixed cell for the elastic constants, 13 runs (22 atoms, 90 k-points): from 15 s (5 steps) to 42 s (8 steps) on 16 vCPUs (AMD EPYC), summing to 6.9 min."]}}